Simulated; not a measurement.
{"formula": "BiTe2Br4", "space_group": "P-1", "property": "surface energy and band edges", "of": {"face": "(0 1 0)", "terminations": ["Te, with Br at 0.51 Å beneath it as cut", "Br, with BiBr at 1.25 Å beneath it as cut"]}, "method": {"name": "r²SCAN+rVV10 on a slab, with HSE06 for the band edges that are marked so", "program": "dft", "known_error": "In our tests on ten faces, ionisation energies were on average 0.4 eV off in HSE06 and 0.8 in r²SCAN, and up to 1.1 and 1.7 too low (MgO), and seven faces' affinities 0.3 and 0.4 eV off on average, and up to 0.9 and 1.2; the surface energy is untested."}, "notes": ["The band edges are the crystal's own, and leave out the face's states in the gap, which either side may hold.", "Layers, chains or molecules can stay where the learned potential left them, with forces under the limit, so the outer atoms' moves are unsure.", "The cut breaks 1.6 Bi–Br (2.78 Å) bonds per nm², for the two new faces together.", "The slab's two sides differ, so its energy and stress are their means, and any pair of numbers is in the order of the terminations.", "The slab is bare and stoichiometric. A learned potential (PET-OMat) chose its cut and starting positions, from which r²SCAN+rVV10 relaxed it, with its middle held. A reconstruction may have been missed."], "caution": "The crystal's structure or ground state is in some doubt; see the notes after the results.", "values": {"mean_surface_energy_J_per_m2": 0.23, "ionisation_energy_eV": [6.3, 6.76], "electron_affinity_eV": [5.2, 5.66], "ionisation_energy_hse06_eV": [6.57, 7.06], "electron_affinity_hse06_eV": [5.15, 5.64], "filled_surface_states_above_valence_top_eV": 0.21, "mean_tensile_surface_stress_averaged_over_directions_N_per_m": 0.0, "outer_atoms_move_out_from_slab_middle_A": [{"Te": -0.37}, {"Br": -0.03}]}, "structure": {"cell": {"a": 7.179, "b": 7.677, "c": 9.169, "alpha": 93.23, "beta": 102.15, "gamma": 93.12}, "sites": [["Bi", "2i", 0.2156, 0.4068, 0.3854], ["Te", "2i", 0.2676, 0.8679, 0.0112], ["Te", "2i", 0.3878, 0.0459, 0.7999], ["Br", "2i", 0.0556, 0.0654, 0.3215], ["Br", "2i", 0.1337, 0.4452, 0.7052], ["Br", "2i", 0.2966, 0.4149, 0.113], ["Br", "2i", 0.4288, 0.7533, 0.4629]], "relaxed_in": "r²SCAN+rVV10", "starting_structure": "a calculated one from the Materials Project", "slab": {"atoms": 42, "thickness_A": 22.9, "surface_cell": {"a": 7.18, "b": 9.17, "gamma": 77.9}}}, "ground_state": {"method": "r²SCAN+rVV10", "program": "dft", "energy_above_hull_meV_per_atom": 18, "magnetic_order": "none"}, "notes_on_the_results": {"notes": ["The values leave out spin–orbit coupling, which takes the crystal's gap from 1.10 to 1.09 eV, and can move both band edges.", "The remaining notes are on the crystal's structure and ground state.", "Spin–orbit coupling narrows the gap in r²SCAN+rVV10 little, if at all. In our tests on such compounds of Pb, Bi or Po, that gap was typically 20 to 30% narrower than HSE06's, which may itself be too wide."]}, "run_times": {"this_property": ["The learned potential PET-OMat, first guess at the structure, which DFT may not use (14 atoms): 13 s on 4 vCPUs (Intel Xeon).", "The learned potential PET-OMat, screening and relaxations of candidate slabs, 3 runs (at most 128 atoms): from 52 s (1 face) to 6.6 min (14 faces) on 16 vCPUs (AMD EPYC), summing to 8.5 min.", "r²SCAN+rVV10 relaxation in a fixed cell, 6 runs (cell with vacuum): from 30 s (28 atoms, 6 k-points, 6 steps) to 67 s (42 atoms, 6 k-points, 9 steps) on 16 vCPUs (AMD EPYC), summing to 5.3 min.", "r²SCAN+rVV10 single point, 14 runs: from 8 s (14 atoms, 36 k-points) to 2.7 min (42 atoms, 48 k-points, cell with vacuum) on 16 vCPUs (AMD EPYC), summing to 7.9 min.", "r²SCAN+rVV10 single point, 2 runs (14 atoms): 18 s (20 k-points) and 20 s (24 k-points) on 4 vCPUs (AMD EPYC).", "r²SCAN+rVV10 single point with band energies, 4 runs: from 9 s (14 atoms, 36 k-points, bands at 1 k-point) to 91 s (70 atoms, 4 k-points, bands at 14 k-points, cell with vacuum) on 16 vCPUs (AMD EPYC), summing to 3.3 min.", "r²SCAN+rVV10 single point with band energies (14 atoms, 18 k-points, bands at 1 k-point): 16 s on 4 vCPUs (AMD EPYC).", "HSE06 single point with band energies (14 atoms, 36 k-points, bands at 5 k-points): 30 s on 32 vCPUs (AMD EPYC).", "HSE06 single point, 3 runs (4 k-points, cell with vacuum): from 55 s (28 atoms) to 1.9 min (42 atoms) on 16 vCPUs (AMD EPYC), summing to 3.9 min.", "Together these used 8.1 vCPU-hours.", "These runs were for 4 cuts of its faces together."]}}